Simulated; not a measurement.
{"formula": "Ca2RhIr3Sn4", "space_group": "P-4m2", "property": "plasma frequency and Fermi velocity", "method": {"name": "r²SCAN", "program": "The DFT code and BoltzTraP2 26.3.1", "known_error": "In our tests on 28 metals, its plasma frequencies missed the measured ones by 13% in the median and were mostly too high, most of all in the magnets Fe and FeSn, at 1.7 and 2.6 times the measured."}, "notes": ["BoltzTraP2 interpolated the bands from 252 irreducible k-points. The sums over the Fermi surface are at 300 K, without spin–orbit coupling. The plasma frequency is Drude's, unscreened. All electrons are taken to have one mean free path λ, which isn't calculated. Correlations that make electrons heavier are left out."], "values": {"plasma_frequency_eV": 3.57, "rms_fermi_velocity_1e5_m_per_s": 4.81, "resistivity_times_mean_free_path_1e-16_ohm_m2": 20.1, "lowest_plasma_frequency_eV": 2.17, "highest_plasma_frequency_eV": 4.09, "resistivity_times_mean_free_path_along_best_axis_1e-16_ohm_m2": 15.3, "resistivity_times_mean_free_path_along_worst_axis_1e-16_ohm_m2": 53.0}, "structure": {"cell": {"a": 4.432, "c": 10.917}, "sites": [["Ca", "2g", 0, 0.5, 0.241], ["Rh", "1a", 0, 0, 0], ["Ir", "1b", 0.5, 0.5, 0], ["Ir", "2g", 0, 0.5, 0.6338], ["Sn", "1c", 0.5, 0.5, 0.5], ["Sn", "1d", 0, 0, 0.5], ["Sn", "2g", 0, 0.5, 0.8721]], "relaxed_in": "r²SCAN", "starting_structure": "a calculated one from the Alexandria database"}, "ground_state": {"method": "r²SCAN", "program": "dft", "energy_above_hull_meV_per_atom": 21, "magnetic_order": "none"}, "notes_on_the_results": {"notes": ["The plasma frequency is 4.09 eV in the ab plane and 2.17 along c, with a root mean square of 3.57. On their own k-mesh, these sums have 0.45 states per eV and atom at the Fermi level.", "The resistivity times λ is 15.3 × 10⁻¹⁶ Ω m² in the ab plane and 53.0 along c, with a harmonic mean of 20.1."]}, "run_times": {"this_property": ["r²SCAN single point with band energies (10 atoms, 200 k-points, bands at 50 k-points): 37 s on 4 vCPUs (AMD EPYC).", "r²SCAN single point with band energies, 4 runs (10 atoms, 200 k-points): from 18 s (bands at 105 k-points) to 42 s (bands at 320 k-points) on 16 vCPUs (AMD EPYC), summing to 2.1 min.", "BoltzTraP2, band interpolation and Boltzmann transport, 3 runs (10 atoms, 10 bands): from 4 s (105 irreducible k-points) to 5 s (252 irreducible k-points) on 4 vCPUs (Intel Xeon), summing to 14 s.", "Together these used 36 vCPU-minutes."]}}